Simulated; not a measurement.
{"formula": "C12H18O4", "space_group": "Cc", "property": "electric field gradients and quadrupole couplings", "method": {"name": "r²SCAN+rVV10", "program": "dft", "known_error": "In our tests on 74 crystals, 83 quadrupole couplings of various elements lay typically 10% from the measured ones, and within 25% four times in five, though small ones can be far off."}, "notes": ["The gradients are for atoms at rest. Vzz is the tensor's principal value of largest size. A coupling is the size of eQVzz/h, for the isotope's tabulated quadrupole moment Q (Stone, IAEA, INDC(NDS)-0833, 2021). A site's number counts its element's sites in the structure's order.", "Our tests had no ²H. Where water or a CH₃, NH₃ or NH₄ group turns, a measured coupling is an average, and can be far smaller.", "The remaining notes are on the crystal's structure and ground state.", "In a crystal of molecules, the gap in r²SCAN+rVV10 was typically 35 to 45% narrower than by G₀W₀ in our tests."], "caution": "Some of these results are doubtful; see the notes after them.", "structure": {"cell": {"a": 7.799, "b": 20.604, "c": 7.653, "beta": 115.8}, "sites": [["C", "4a", 0, 0.0372, 0], ["C", "4a", 0.0296, 0.3682, 0.8604], ["C", "4a", 0.0596, 0.1076, 0.0193], ["C", "4a", 0.1936, 0.3641, 0.8033], ["C", "4a", 0.193, 0.1834, 0.2536], ["C", "4a", 0.2466, 0.2021, 0.4621], ["C", "4a", 0.2931, 0.1514, 0.6176], ["C", "4a", 0.3493, 0.1605, 0.1968], ["C", "4a", 0.3544, 0.0898, 0.6384], ["C", "4a", 0.4127, 0.0476, 0.5218], ["C", "4a", 0.4356, 0.3523, 0.342], ["C", "4a", 0.4948, 0.0643, 0.4069], ["H", "4a", 0.0057, 0.0154, 0.8729], ["H", "4a", 0.0367, 0.4742, 0.8367], ["H", "4a", 0.0683, 0.3373, 0.9889], ["H", "4a", 0.0948, 0.0107, 0.1292], ["H", "4a", 0.1305, 0.2278, 0.1704], ["H", "4a", 0.1348, 0.263, 0.5818], ["H", "4a", 0.1537, 0.3873, 0.6615], ["H", "4a", 0.2701, 0.1702, 0.7385], ["H", "4a", 0.3201, 0.3892, 0.9083], ["H", "4a", 0.2891, 0.351, 0.3252], ["H", "4a", 0.3737, 0.2892, 0.8561], ["H", "4a", 0.3689, 0.2353, 0.5057], ["H", "4a", 0.3896, 0.2013, 0.1306], ["H", "4a", 0.3626, 0.0668, 0.77], ["H", "4a", 0.3541, 0.466, 0.4839], ["H", "4a", 0.3953, -0.004, 0.5402], ["H", "4a", 0.4376, 0.3741, 0.2131], ["H", "4a", 0.4904, 0.3029, 0.354], ["O", "4a", 0.0566, 0.1327, 0.1907], ["O", "4a", 0.0893, 0.2399, 0.4553], ["O", "4a", 0.2344, 0.2972, 0.7934], ["O", "4a", 0.2553, 0.1123, 0.0512]], "relaxed_in": "r²SCAN+rVV10", "starting_structure": "a measured one from the Crystallography Open Database"}, "values": {"sites": {"C1": {"Vzz_1e21_V_per_m2": 0.68, "asymmetry": 0.36}, "C2": {"Vzz_1e21_V_per_m2": 0.42, "asymmetry": 0.57}, "C3": {"Vzz_1e21_V_per_m2": 3.72, "asymmetry": 0.99}, "C4": {"Vzz_1e21_V_per_m2": 3.73, "asymmetry": 0.19}, "C5": {"Vzz_1e21_V_per_m2": 3.45, "asymmetry": 0.13}, "C6": {"Vzz_1e21_V_per_m2": 3.44, "asymmetry": 0.26}, "C7": {"Vzz_1e21_V_per_m2": 2.53, "asymmetry": 0.68}, "C8": {"Vzz_1e21_V_per_m2": 3.68, "asymmetry": 0.2}, "C9": {"Vzz_1e21_V_per_m2": 2.62, "asymmetry": 0.34}, "C10": {"Vzz_1e21_V_per_m2": 2.61, "asymmetry": 0.49}, "C11": {"Vzz_1e21_V_per_m2": 0.43, "asymmetry": 0.31}, "C12": {"Vzz_1e21_V_per_m2": 2.7, "asymmetry": 0.52}, "H1": {"Vzz_1e21_V_per_m2": 2.82, "asymmetry": 0.03, "isotope": "2H", "quadrupole_coupling_size_MHz": 0.195, "highest_NQR_line_MHz": 0.148}, "H2": {"Vzz_1e21_V_per_m2": 2.87, "asymmetry": 0.07, "isotope": "2H", "quadrupole_coupling_size_MHz": 0.198, "highest_NQR_line_MHz": 0.152}, "H3": {"Vzz_1e21_V_per_m2": 2.66, "asymmetry": 0.02, "isotope": "2H", "quadrupole_coupling_size_MHz": 0.184, "highest_NQR_line_MHz": 0.139}, "H4": {"Vzz_1e21_V_per_m2": 2.82, "asymmetry": 0.02, "isotope": "2H", "quadrupole_coupling_size_MHz": 0.195, "highest_NQR_line_MHz": 0.147}, "H5": {"Vzz_1e21_V_per_m2": 2.57, "asymmetry": 0.05, "isotope": "2H", "quadrupole_coupling_size_MHz": 0.177, "highest_NQR_line_MHz": 0.135}, "H6": {"Vzz_1e21_V_per_m2": 2.74, "asymmetry": 0.22, "isotope": "2H", "quadrupole_coupling_size_MHz": 0.189, "highest_NQR_line_MHz": 0.152}, "H7": {"Vzz_1e21_V_per_m2": 2.61, "asymmetry": 0.07, "isotope": "2H", "quadrupole_coupling_size_MHz": 0.181, "highest_NQR_line_MHz": 0.138}, "H8": {"Vzz_1e21_V_per_m2": 2.79, "asymmetry": 0.09, "isotope": "2H", "quadrupole_coupling_size_MHz": 0.193, "highest_NQR_line_MHz": 0.149}, "H9": {"Vzz_1e21_V_per_m2": 2.68, "asymmetry": 0.08, "isotope": "2H", "quadrupole_coupling_size_MHz": 0.185, "highest_NQR_line_MHz": 0.143}, "H10": {"Vzz_1e21_V_per_m2": 2.76, "asymmetry": 0.03, "isotope": "2H", "quadrupole_coupling_size_MHz": 0.191, "highest_NQR_line_MHz": 0.144}, "H11": {"Vzz_1e21_V_per_m2": 2.88, "asymmetry": 0.17, "isotope": "2H", "quadrupole_coupling_size_MHz": 0.199, "highest_NQR_line_MHz": 0.158}, "H12": {"Vzz_1e21_V_per_m2": 2.6, "asymmetry": 0.05, "isotope": "2H", "quadrupole_coupling_size_MHz": 0.18, "highest_NQR_line_MHz": 0.137}, "H13": {"Vzz_1e21_V_per_m2": 2.61, "asymmetry": 0.02, "isotope": "2H", "quadrupole_coupling_size_MHz": 0.181, "highest_NQR_line_MHz": 0.136}, "H14": {"Vzz_1e21_V_per_m2": 2.8, "asymmetry": 0.07, "isotope": "2H", "quadrupole_coupling_size_MHz": 0.193, "highest_NQR_line_MHz": 0.149}, "H15": {"Vzz_1e21_V_per_m2": 2.82, "asymmetry": 0.03, "isotope": "2H", "quadrupole_coupling_size_MHz": 0.195, "highest_NQR_line_MHz": 0.148}, "H16": {"Vzz_1e21_V_per_m2": 2.75, "asymmetry": 0.08, "isotope": "2H", "quadrupole_coupling_size_MHz": 0.19, "highest_NQR_line_MHz": 0.146}, "H17": {"Vzz_1e21_V_per_m2": 2.84, "asymmetry": 0.03, "isotope": "2H", "quadrupole_coupling_size_MHz": 0.196, "highest_NQR_line_MHz": 0.149}, "H18": {"Vzz_1e21_V_per_m2": 2.79, "asymmetry": 0.03, "isotope": "2H", "quadrupole_coupling_size_MHz": 0.193, "highest_NQR_line_MHz": 0.146}, "O1": {"Vzz_1e21_V_per_m2": -18.9, "asymmetry": 0.84, "Vzz_axis": "at 89° to its shortest bond (to C)", "isotope": "17O", "quadrupole_coupling_size_MHz": 11.7, "highest_NQR_line_MHz": 3.17}, "O2": {"Vzz_1e21_V_per_m2": -16.0, "asymmetry": 0.93, "Vzz_axis": "at 87° to the line to its nearest atom, an H", "isotope": "17O", "quadrupole_coupling_size_MHz": 9.88, "highest_NQR_line_MHz": 2.64}, "O3": {"Vzz_1e21_V_per_m2": 15.3, "asymmetry": 0.96, "Vzz_axis": "at 50° to the line to its nearest atom, an H", "isotope": "17O", "quadrupole_coupling_size_MHz": 9.47, "highest_NQR_line_MHz": 2.52}, "O4": {"Vzz_1e21_V_per_m2": -19.3, "asymmetry": 0.9, "Vzz_axis": "at 89° to its shortest bond (to C)", "isotope": "17O", "quadrupole_coupling_size_MHz": 12.0, "highest_NQR_line_MHz": 3.21}}}, "ground_state": {"method": "r²SCAN+rVV10", "program": "dft", "energy_above_hull_meV_per_atom": 204, "magnetic_order": "none"}, "notes_on_the_results": {"notes": ["By Löwdin's projections, O1's p orbital along the axis of Vzz holds 1.88 electrons, and the two across it 1.43 each on average; O2's p orbital along the axis of Vzz holds 1.92 electrons, and the two across it 1.49 each on average; O4's p orbital along the axis of Vzz holds 1.89 electrons, and the two across it 1.43 each on average. These counts move charge from anions to cations, so they compare only between sites with like neighbours, and to about 0.03 electron. In our tests such counts followed large changes of a gradient, but not always those of about 10%.", "Where the asymmetry is near 1, Vzz's sign and axis say little.", "The remaining notes are on the crystal's structure and ground state.", "Its volume ends 7% smaller than in the measured structure from which it began. The calculation leaves out thermal and zero-point expansion."]}, "run_times": {"this_property": ["r²SCAN+rVV10 single point with electric field gradients (68 atoms, 75 k-points): 26 s on 16 vCPUs (AMD EPYC).", "r²SCAN+rVV10 single point (68 atoms, 75 k-points): 40 s on 16 vCPUs (AMD EPYC).", "Together these used 18 vCPU-minutes."]}}